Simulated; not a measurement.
{"formula": "TlMo6S8", "space_group": "R-3", "property": "Bader charges", "method": {"name": "r²SCAN, with Bader's analysis of the density", "program": "our DFT code", "known_error": "In our tests on over 100 crystals, our DFT code's and VASP's mean charges of an element differed by 0.01 e in the median, and by about 0.3 e at most, in perchlorates, where our DFT code's match a calculation with all the electrons."}, "notes": ["Sites are numbered by element in the order of the structure's list, and are given only where an element's atoms differ by 0.05 e or more.", "A Bader charge is not an oxidation state: in a salt it's usually smaller, and in an alloy it also counts how the atoms share the space.", "Our own script averages the atoms' charges, and gives any maximum of the density on a bond between two like atoms of a non-metal or metalloid to those atoms.", "Electrons between the atoms, as in an electride, count as an atom's unless the density has a maximum there.", "The values leave out spin–orbit coupling."], "values": {"mean_charges_e": {"Tl": 0.71, "Mo": 1.05, "S": -0.88}, "charges_of_unlike_sites_e": {"S1": -0.77, "S2": -0.91}, "mean_basin_volumes_Å3": {"Tl": 26.8, "Mo": 13.3, "S": 23.4}}, "structure": {"cell": {"a": 9.325, "c": 11.71}, "sites": [["Tl", "3a", 0, 0, 0], ["Mo", "18f", 0.0084, 0.1684, 0.4041], ["S", "6c", 0, 0, 0.2483], ["S", "18f", 0.018, 0.3719, 0.2494]], "relaxed_in": "r²SCAN", "starting_structure": "a calculated one from the Materials Project"}, "ground_state": {"method": "r²SCAN", "program": "our DFT code", "energy_above_hull_meV_per_atom": 35, "magnetic_order": "none"}, "run_times": {"this_property": ["Our DFT code, r²SCAN single point with Bader charges (15 atoms, 324 k-points, spin-polarised): 81 s on 16 vCPUs (AMD EPYC)."]}}